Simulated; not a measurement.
{"formula": "La3CuSnSe7", "space_group": "P6_3", "property": "point defect", "of": {"defect": "Sn on La's site"}, "method": {"name": "HSE06 supercell at one k-point, with the atoms held where r²SCAN+rVV10 left them after a search in PBEsol, and corrected for its size", "program": "VASP 6.6.1, with our DFT code for the band gap and the permittivities, and pydefect 0.10.1 for the correction"}, "notes": ["Charges from +1 to −1 were calculated, in a supercell of 48 atoms whose images lie 10.7 Å apart. There, at one mean-value k-point, away from Γ, VASP relaxed twelve defect structures with PBEsol, and then, with r²SCAN+rVV10, the best at each charge that the defect held. A relaxation stops, often at its first step in the second functional, once it is predicted to gain under 4 meV more in the first or 8 meV in the second, and that gain is counted. One that runs out of steps may have up to 50 meV left. The size correction (after Kumagai and Oba) uses a static permittivity of 15.6 to 19.4 by axis.", "Only the nearest neighbours are listed, so longer bonds may be left out.", "The remaining notes are on the crystal's structure and ground state.", "r²SCAN+rVV10 puts Cu's and Ag's filled d levels too high, so such a compound's gap is typically 0.6 to 1.1 eV too narrow, and can close."], "values": {"host_band_gap_eV": 2.18, "stable_charges": [1, -1], "further_charges_may_be_stable": true, "transition_levels": [{"charges": "+1/-1", "above_valence_band_eV": 0.31, "below_conduction_band_eV": 1.87}]}, "structure": {"cell": {"a": 10.719, "c": 6.313}, "sites": [["La", "6c", 0.1372, 0.3561, 0], ["Cu", "2a", 0, 0, 0.4624], ["Sn", "2b", "1/3", "2/3", 0.5805], ["Se", "2b", "1/3", "2/3", 0.1865], ["Se", "6c", 0.0858, 0.5702, 0.7452], ["Se", "6c", 0.099, 0.2532, 0.475]], "relaxed_in": "r²SCAN+rVV10", "starting_structure": "a calculated one from the Materials Project"}, "ground_state": {"method": "r²SCAN+rVV10", "program": "our DFT code", "energy_above_hull_meV_per_atom": 0, "magnetic_order": "none"}, "notes_on_the_results": {"notes": ["VASP then ran HSE06 on four of the defect's structures and on the perfect cell, with the atoms held. Those are the states that were stable in r²SCAN or might become so, and the hybrid hasn't tested any other charge. The valence-band top is the perfect cell's highest level, moved by r²SCAN's step from its k-point to the true top, and the gap of 2.2 eV is HSE06's by our DFT code. These values leave out spin–orbit coupling, which narrows the ground state's gap by 0.08 eV.", "As the Fermi level rises through the gap, the defect's charge goes from +1 to −1. (+1/−1) lies 0.31 eV above the valence-band top and 1.87 eV below the conduction-band bottom. It takes more than one electron at once, but there the charge 0 lies 0.01 eV higher, so near that a negative U isn't shown.", "Counting from the valence-band top, the study from r²SCAN+rVV10's energies, in the same gap, has (+1/0) at 0.30 eV; (0/−1) at 0.45 eV.", "At a charge of +1, it has 5 Se at 2.73 to 2.81 Å and 1 Cu at 3.36 Å, where La had 8 Se at 2.96 to 3.45 Å and 1 Cu at 3.34 Å (of which 3 Se are now 3.36 to 3.94 Å away), and lies 0.7 Å off the site. At a charge of −1, it has 7 Se at 2.97 to 3.23 Å and 1 Cu at 3.36 Å, where La had 8 Se at 2.96 to 3.45 Å and 1 Cu at 3.34 Å (of which 1 Se is now 3.68 Å away)."], "on_the_method": {"known_error": "This sort of defect wasn't checked systematically, but donors' levels deeper than 0.1 eV were 0.3 eV from measured ones on average, and anion vacancies' 0.5 eV."}}, "run_times": {"this_property": ["Our DFT code, r²SCAN single point, 2 runs (24 atoms): 25 s (36 k-points) and 38 s (96 k-points) on 4 vCPUs (Intel Xeon 6975P-C).", "Our DFT code, r²SCAN single point with band energies, 3 runs (24 atoms): from 46 s (45 k-points, bands at 4 k-points) to 82 s (36 k-points, bands at 38 k-points) on 4 vCPUs (AMD EPYC), summing to 3.1 min.", "Our DFT code, HSE06 single point with band energies (24 atoms, 36 k-points, bands at 3 k-points): 8.8 min on 32 vCPUs (AMD EPYC).", "Our DFT code, r²SCAN DFPT Γ-point phonons, permittivity and Born charges with their ground state (24 atoms, 45 k-points, further k-points of its own for the field's response): 54 min on 4 vCPUs (AMD EPYC 7R43).", "pydefect, finite-size charge corrections, 21 runs: 2 to 3 s each on 4 vCPUs (AMD EPYC), summing to 51 s.", "Its runs, timed or not, include those on the perfect crystal, and the semilocal search for the defect's structures."]}}